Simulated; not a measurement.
{"formula": "RbSb2Po4", "space_group": "P-1", "property": "doping limits", "method": {"name": "r²SCAN+rVV10 supercells of the charged native defects, at one k-point, corrected for their size, and set against HSE06's band edges", "program": "VASP 6.6.1, with our DFT code for the band edges and the permittivity, and pydefect 0.10.1 for the correction", "known_error": "Where two crystals' limits differed by 0.75 eV or more, the one with the lower value had reached the higher measured carrier density in 26 of 26 p-type pairs, mostly against three oxides, and 36 of 47 n-type ones, and in wide gaps the limits can be too hopeful by 0.7 eV or more."}, "notes": ["A limit is the Fermi level at which the first of these native defects costs nothing, and says nothing of whether a dopant dissolves or is shallow.", "The remaining notes are on the crystal's structure and ground state.", "Nearly all the compounds of Po from which the hull is built are copies of like elements' compounds, so a missing competing phase is likelier than usual.", "The ground state's band edges weren't searched for again with spin–orbit coupling, so its gap with that may be too wide. The ground state's two gaps alone don't show whether spin–orbit coupling has inverted the bands.", "Without spin–orbit coupling, the gap in r²SCAN+rVV10 of a compound of Pb, Bi or Po can be far wider than the real one, as it is in PbTe and Bi₂Te₃."], "caution": "Some of these results are doubtful; see the notes after them.", "structure": {"cell": {"a": 7.032, "b": 7.656, "c": 10.478, "alpha": 79.26, "beta": 83.03, "gamma": 74.39}, "sites": [["Rb", "2i", 0.1681, 0.1928, 0.0564], ["Sb", "2i", 0.1523, 0.2013, 0.5275], ["Sb", "2i", 0.4591, 0.6063, 0.6516], ["Po", "2i", 0.0883, 0.4925, 0.7103], ["Po", "2i", 0.2341, 0.8636, 0.3738], ["Po", "2i", 0.3374, 0.9441, 0.7648], ["Po", "2i", 0.3815, 0.6213, 0.0971]], "relaxed_in": "r²SCAN+rVV10", "starting_structure": "a guess, made by putting other elements into another crystal's structure, with its cell estimated from like compounds, by learned potentials and a fit to DFT's volumes"}, "values": {"host_band_gap_eV": 0.51, "p_type_limit_above_valence_band_eV": -0.01, "n_type_limit_below_conduction_band_eV": null, "growth_for_these_limits": "the only one that competing phases leave"}, "ground_state": {"method": "r²SCAN+rVV10", "program": "our DFT code", "energy_above_hull_meV_per_atom": 18, "magnetic_order": "none"}, "notes_on_the_results": {"notes": ["The limits are from vacancies of Rb, Sb and Po; interstitial Rb, Sb and Po; the antisites Rb on Sb, Rb on Po, Sb on Rb, Sb on Po, Po on Rb and Po on Sb. Of the sites of Po, only three were calculated. Net charges are in brackets, with any spin. The elements' usual charges are no guide here, so each is taken with its electrons paired at growing charges of both signs, up to one that is too great for it, and beyond 4 only as far as its ions' full charges lead. One that involves only Rb keeps its usual charge, though. Unpaired electrons are tried where one of those states has a level for them. A listed state needn't be the defect's stable one anywhere in the gap, and at a high charge may include carriers that the host traps beside it. A defect that rebuilds its bonds in a way that wasn't calculated may cost less, which would make a limit too hopeful. The supercell has 56 atoms, and its images lie 13.3 Å apart. There, at one mean-value k-point, away from Γ, VASP relaxed 201 defect structures with PBEsol, and then, with r²SCAN+rVV10, each defect's best at each charge that it held. A relaxation stops, often at its first step in the second functional, once it is predicted to gain under 4 meV more in the first or 8 meV in the second, and that gain is counted. One that runs out of steps may have up to 50 meV left. The size correction (after Kumagai and Oba) uses a static permittivity of 23 to 80 by axis.", "Aligned by the mean electrostatic potential, HSE06's valence-band top lies 0.14 eV below r²SCAN+rVV10's, and its conduction-band bottom 0.06 eV above r²SCAN+rVV10's, whose gap is 0.30 eV with the supercell's settings. These values leave out spin–orbit coupling, which narrows the ground state's gap by 0.06 eV. The chemical potentials are bounded by the crystal's competing phases, calculated in our DFT code with r²SCAN+rVV10 at 0 K. Any lower form of its own formula is ignored. These energies put the crystal 18 meV per atom above its competing phases of other formulas, which is within the functional's error, so it is taken as level with them, which narrows the chemical potentials' range or fixes them.", "p-type limit: −0.01 eV, counted from the valence-band top into the gap, and so inside the band. Only with the Fermi level there would Po on Sb (+) cost nothing. By HSE06's edges that is too near the edge to tell whether p-type doping is hindered. This is with chemical potentials, counted from the elements at 0 K, of −1.91 eV for Rb, −0.05 eV for Sb and −0.02 eV for Po, in equilibrium with solid Rb₂Po₃ (structure by analogy), solid Rb₂Po₅ (structure by analogy) and solid Sb₈Po₉ (structure by analogy). The limit depends on how stable solid Rb₂Po₃, solid Rb₂Po₅ and solid Sb₈Po₉ really are, for which only a predicted structure was used.", "In that growth, with the Fermi level at the valence-band top, the formation energies, in the order in which the donors would pin it, are 0.01 eV for Po on Sb (+), 0.59 eV for the Po vacancy (2+), 0.62 eV for Sb on Rb (2+), 0.96 eV for Rb on Po (3+), 0.36 eV for Po on Rb (+), 1.21 eV for interstitial Sb (3+), 0.93 eV for interstitial Po (2+), 0.81 eV for Sb on Po (+), 1.02 eV for Rb on Po (+), 1.32 eV for interstitial Sb (+), 1.41 eV for interstitial Po (+, spin 1/2) and 1.65 eV for interstitial Rb (+). Po on Sb (+) has 5 Po at 3.10 to 3.29 Å and 1 Sb at 3.75 Å, where Sb had 5 Po at 2.92 to 3.36 Å and 1 Sb at 3.61 Å.", "n-type limit: not settled, since the whole cell rearranged around one form of the Po vacancy (4−) and Rb on Sb (4−), which might pin first. The structures that did settle put it at −0.02 eV or more, counted from the conduction-band bottom into the gap. Only with the Fermi level at that value would the Sb vacancy (3−) cost nothing. This is in the same growth. The limit depends on how stable solid Rb₂Po₃, solid Rb₂Po₅ and solid Sb₈Po₉ really are, for which only a predicted structure was used.", "In that growth, with the Fermi level at the conduction-band bottom, the formation energies, in the order in which the acceptors would pin it, are 0.05 eV for the Sb vacancy (3−), 0.20 eV for the Sb vacancy (2−, spin 1/2), 0.15 eV for the Sb vacancy (−), 0.16 eV for Sb on Po (−), 0.17 eV for the Rb vacancy (−), 0.84 eV for the Sb vacancy (5−), 0.53 eV for Po on Rb (3−), 0.77 eV for the Sb vacancy (4−, spin 1/2), 0.63 eV for Sb on Po (3−), 0.65 eV for the Po vacancy (3−, spin 1/2), 0.98 eV for the Po vacancy (4−), 0.52 eV for Sb on Po (2−, spin 1/2), 0.54 eV for the Po vacancy (2−), 0.55 eV for Rb on Sb (2−), 0.56 eV for Po on Rb (2−, spin 1/2), 1.48 eV for Sb on Rb (4−), 1.24 eV for Po on Sb (3−), 0.48 eV for Po on Rb (−), 1.07 eV for Sb on Rb (2−), 1.95 eV for Rb on Po (3−), 0.80 eV for Po on Sb (−), 2.21 eV for interstitial Po (2−), 1.61 eV for Rb on Po (−), 1.69 eV for interstitial Sb (−) and 1.90 eV for interstitial Po (−, spin 1/2). Where a defect costs more at a greater charge, by these energies it never takes that charge with the Fermi level in the gap. For interstitial Sb (3−) and interstitial Po (4−) there is only a rough estimate from PBEsol, by which each would pin the Fermi level later. Around the Sb vacancy (3−), its 4 nearest Po (at first 2.92 to 3.49 Å away) move by up to 0.1 Å outwards and 0.7 Å inwards.", "The Sb vacancy (+), the Po vacancy (4+), the Po vacancy (3+), interstitial Sb (5+), interstitial Sb (4+), interstitial Po (4+), interstitial Po (3+), Rb on Sb (2+), Rb on Sb (+), Sb on Rb (4+), Sb on Rb (+), Sb on Rb (3+), Sb on Po (3+), Sb on Po (2+), Po on Rb (3+), Po on Rb (2+), Po on Sb (3+) and Po on Sb (2+) are left out, since each doesn't hold that charge here, and takes electrons from the valence band or from distant atoms. Po on Sb (5−) and Po on Sb (4−) are left out, since each doesn't hold that charge here, and gives electrons to the conduction band or to distant atoms. Whether a defect holds a charge was tested only in PBEsol or r²SCAN, so a state that is left out might be held with the Fermi level between r²SCAN's band edge and HSE06's. The p-type limit lies beyond r²SCAN's own band edge, so such a state could pin the Fermi level sooner. A hole or an electron in a wide orbital that is made of a band's own states is taken to move with that band's edge from r²SCAN to HSE06. The formation energies above include that change, which is 0.28 eV for Sb on Po (+), 0.12 eV for interstitial Po (2−), 0.06 eV for interstitial Po (−, spin 1/2) and 0.06 eV for Sb on Po (2−, spin 1/2)."]}, "run_times": {"this_property": ["Our DFT code, r²SCAN single point (14 atoms, 18 k-points): 34 s on 4 vCPUs (Intel Xeon).", "Our DFT code, r²SCAN single point (14 atoms, 90 k-points): 42 s on 16 vCPUs (Intel Xeon).", "Our DFT code, r²SCAN single point with band energies, 5 runs (14 atoms): from 12 s (40 k-points, bands at 4 k-points) to 89 s (48 k-points, bands at 146 k-points) on 16 vCPUs, summing to 3.1 min.", "Our DFT code, HSE06 single point with band energies (14 atoms, 24 k-points, bands at 9 k-points): 3.3 min on 32 vCPUs (AMD EPYC).", "Our DFT code, r²SCAN DFPT Γ-point phonons, permittivity and Born charges with their ground state (14 atoms, 90 k-points): 1.8 h on 32 vCPUs (Intel Xeon).", "Our DFT code, r²SCAN DFPT Γ-point phonons with their ground state (14 atoms, 315 k-points): 9.4 h on 16 vCPUs (Intel Xeon).", "pydefect, finite-size charge corrections, 238 runs: 1 to 4 s each on 4 vCPUs, summing to 8.4 min.", "Its runs, timed or not, include those on the perfect crystal, and any on an element, but not those behind its hull of competing phases."]}}